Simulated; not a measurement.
{"step": "CH2C(CH)C(CH2)CH2* → CH2C(CH2)C(CH)CH* + H*", "face": "CsCl-type RuSi(110)", "about": "Part of a network of reactions for the thermal atomic layer deposition of RuSi on itself. The slab was cut from the crystal at rev-vdW-DF2's lattice (a = 2.931 Å), and is 6.3 Å thick, with its lowest 50% of atoms held and Ru and Si outermost. In rev-vdW-DF2 it had the lowest surface energy of 8 endings of 5 low-index faces that aren't polar, each in its smallest cell, at chemical potentials midway between those of the film's equilibria with its two neighbouring solids. In rev-vdW-DF2's tests of this slab with Cl, CO and an adatom, a finer k-mesh than the energies' moved an energy of adsorption by up to 0.03 eV (1.5%), a wider cell (where the site was the same) by 0.02 eV (1.1%), and more held layers by 0.04 eV (2.2%), where the percentages are of those energies' mean size. The film is taken to be this form of the crystal, though it may grow in another, or be amorphous.", "method": "Plane-wave PAW DFT in our DFT code. rev-vdW-DF2 made the structures and vibrations, from starts that learned potentials proposed, and r²SCAN+rVV10, optB88-vdW and RPBE are single points on those structures. optB88-vdW is close kin to rev-vdW-DF2, so their agreement shows little, and RPBE has no dispersion, so it binds large fragments too weakly. A star marks what is adsorbed. Each fragment is alone in its cell on a clean face, where a film that grows is crowded and rough. Energies are electronic, with no zero-point energy unless they say so. The slab is Ru32Si32, with its lowest 32 atoms held, in a cell of 0.97 nm² by 22.5 Å, with a dipole correction. Its k-mesh is 2×2 shifted for structures and 3×3 for energies, which are extrapolated from a Gaussian smearing of 0.2 eV. Each energy had a search for lower electronic states. rev-vdW-DF2's also tested for a magnet, and the other methods have spin only where it found one. Wavenumbers are with the slab held still, so by the reduced mass the stretch of a bond to one of its atoms is too low, by up to about half where that atom is much the lighter. Reactants and products are each at their lowest found, and apart, from runs that aren't among those timed here. Atoms count as bonded within 1.22 times the sum of their covalent radii plus 0.1 Å, and hollows of different stacking aren't told apart.", "search": "The learned potential PET-MAD began 18 scans and 40 guesses with the bonds half made, and refined the lowest, which it also tried at 24 other places. Another learned potential climbed from 32 copies of the lowest tops. DFT tried 1 of the lowest paths, and a lower one may exist. Moves between sites and conformers are taken to be faster than the step. One calculator jumped between all these structures, which is the likely cause of any warning on its trajectory's energy.", "known_errors": ["Against 15 barriers of small molecules on Ru, Rh, Ir and NiAl, derived from measurements (three are those of functionals that match molecular beams, one of them RPBE), the mean absolute error was 0.41 eV (46% of the mean size) in rev-vdW-DF2, 0.50 (55%) in r²SCAN+rVV10, 0.35 (39%) in optB88-vdW and 0.16 (18%) in RPBE. On average rev-vdW-DF2 put the 7 from the gas 0.56 eV (77%) too low, the 5 splittings on the surface 0.29 eV (31%) too low and the 3 recombinations 0.28 eV (22%) too high. In rev-vdW-DF2, 29 differences between them of over 0.2 eV (0.87 on average) were 58% off, and 86% had the right sign. So rev-vdW-DF2 missed our pass mark (0.2 eV and 25%, with differences under 50% off and 85% right in sign). RPBE met it. Trends between faces are barely tested. No measured case had a halogen, a precursor or a large ligand, or was on Mo or a silicide.", "A random 162 steps were searched again on PET-MAD alone, about three times as hard and from another seed. In rev-vdW-DF2 its top was over 0.1 eV lower (about 14% of a typical barrier) in 24, and that much higher in 11. Only 10 of the lower ones were converged saddles that lead to the products, and those were at most 0.5 eV lower.", "As a test of the program alone, VASP made r²SCAN+rVV10 single points on the same structures for 1099 steps of smaller fragments without spin. Its barriers differed from our DFT code's by a mean 0.004 eV (0.6% of their mean size), and by at most 0.03."], "outcome": "The top is a saddle that was converged on DFT's forces, with a negative curvature along its mode. DFT relaxations from its two sides gave the structures before and after it. Those could stop at 0.05 eV/Å, so either may be a shelf and no true minimum.", "top_above_the_reactants_eV": {"rev-vdW-DF2": 0.68, "r²SCAN+rVV10": 0.73, "optB88-vdW": 0.73, "RPBE": 0.75, "range": "0.07 eV, 10% of their mean size (0.05 eV without RPBE)"}, "reaction_energy_eV": {"rev-vdW-DF2": 0.21, "r²SCAN+rVV10": 0.21, "optB88-vdW": 0.01, "RPBE": 0.01, "range": "0.20 eV, 182% of their mean size (0.20 eV without RPBE)", "signs": "too near zero to tell"}, "rates": {"about": "By transition-state theory, at kT/h over the highest in free energy of the top and the two sides, with no tunnelling, diffusion or count of equivalent paths. Where two fragments meet, a constant is per site, and is to be multiplied by both coverages. The adsorbate's atoms vibrate harmonically on a rigid slab, with imaginary modes and those under 50 cm⁻¹ raised to that, which understates the entropy of what is loosely bound.", "°C": [200, 300, 400], "forward": {"rev-vdW-DF2_zero_point_change_to_the_top_eV": -0.13, "rev-vdW-DF2_prefactor_over_the_top_at_300_°C_per_s": "7.3e+12", "log10_rate_constant_per_s": {"rev-vdW-DF2": [7.0, 8.0, 8.8], "r²SCAN+rVV10": [6.4, 7.6, 8.4], "optB88-vdW": [6.4, 7.6, 8.4], "RPBE": [6.2, 7.4, 8.3], "range": [0.8, 0.6, 0.5], "range_without_RPBE": [0.6, 0.4, 0.4]}}, "backward": {"rev-vdW-DF2_zero_point_change_to_the_top_eV": 0.02, "rev-vdW-DF2_prefactor_over_the_top_at_300_°C_per_s": "1.4e+12", "log10_rate_constant_per_s": {"rev-vdW-DF2": [7.0, 7.9, 8.5], "r²SCAN+rVV10": [6.4, 7.4, 8.1], "optB88-vdW": [4.2, 5.6, 6.6], "RPBE": [4.0, 5.4, 6.4], "range": [3.0, 2.5, 2.1], "range_without_RPBE": [2.8, 2.3, 1.9]}}}, "in_rev-vdW-DF2": {"apart": {"CH2C(CH)C(CH2)CH2*": "C to 1 Ru and 1 Si; C to 1 Ru (×4); C to 1 Si", "CH2C(CH2)C(CH)CH*": "C to 2 Ru and 1 Si (×2); C to 1 Ru; C to 1 Si", "H*": "H to 1 Ru"}, "along_the_path": {"before": {"eV_against_the_top_on_the_structures_mesh": -0.68, "parting_C4–H6_Å": 1.12, "bonded": "C to 1 Ru and 1 Si; C to 1 Ru (×4); C to 1 Si"}, "top": {"eV_against_the_top_on_the_structures_mesh": 0.0, "parting_C4–H6_Å": 1.74, "bonded": "C to 1 Ru and 1 Si (×2); C to 1 Ru (×4); H to 1 Ru"}, "after": {"eV_against_the_top_on_the_structures_mesh": -0.17, "parting_C4–H6_Å": 2.46, "bonded": "C to 1 Ru and 1 Si (×2); C to 1 Ru (×4); H to 1 Ru"}}, "at_the_top": {"bonds_to_the_slab_Å": {"C1–Si(s)": [1.84], "C1–Ru(s)": [2.21], "C3–Ru(s)": [2.28], "C4–Si(s)": [1.9], "C4–Ru(s)": [2.25], "H6–Ru(s)": [1.64], "C7–Ru(s)": [2.23], "C8–Ru(s)": [2.25], "C11–Ru(s)": [2.25]}, "own_bonds_Å": {"C1–C3": 1.45, "C3–C4": 1.48, "C3–C7": 1.46, "C7–C8": 1.44, "C7–C11": 1.47}, "bader_charge_e": -1.86, "bader_charges_e": {"C1": -0.87, "C3": -0.07, "C4": -0.74, "C7": -0.06, "C8": -0.14, "C11": -0.15}, "work_function_eV": {"clean": 5.14, "with_it": 4.33}, "d_band_centre_of_the_bonded_atoms_when_clean_eV": -1.33, "largest_move_of_a_slab_atom_Å": 0.34, "wavenumbers_cm-1": "737i 163 225 245 334 357 386 412 455 481 493 556 607 635 681 685 736 776 789 857 904 942 964 994 1028 1090 1169 1218 1303 1317 1424 1450 1874 2935 3002 3019 3031 3064 3098", "structure_Å": "C1 0.00 0.00 1.34; H2 -0.02 -0.88 2.01; C3 0.61 1.24 1.77; C4 -0.04 2.54 1.47; H5 0.08 3.30 2.25; H6 -1.77 2.56 1.63; C7 2.02 1.21 2.15; C8 2.58 -0.11 2.25; H9 3.65 -0.19 2.47; H10 1.98 -0.92 2.68; C11 2.86 2.42 2.15; H12 2.36 3.32 2.52; H13 3.82 2.27 2.66; Si(s) -1.14 0.35 -0.07; Ru(s) 1.85 0.23 0.15; Si(s) 0.92 2.87 -0.14; Ru(s) -1.72 2.75 0.00; Ru(s) 3.37 2.69 -0.03"}}, "doubts": ["Some of these results are doubtful; see the notes after them."], "notes_on_the_results": {"doubts": ["CH2C(CH2)C(CH)CH* moves an atom of the slab by 0.8 Å, so it doesn't simply lie on the face as that was cut."]}, "run_times": ["a search for a fragment's poses with the learned potential PET-MAD (77 atoms): 368 s on 16 vCPUs (AMD EPYC).", "a search for a step's saddles with the learned potential PET-MAD (77 atoms): 497 s on 16 vCPUs (AMD EPYC).", "rev-vdW-DF2 search for a saddle and its ends in our DFT code, with the learned potential PET-MAD choosing the steps (77 atoms): 491 s on 16 vCPUs (Intel Xeon).", "rev-vdW-DF2 relaxation of a slab in our DFT code (64 atoms): 22 s on 16 vCPUs (AMD EPYC).", "rev-vdW-DF2 single point on a slab in our DFT code, with a search for lower electronic states, 3 runs (64 to 77 atoms): 13 to 208 s each on 16 vCPUs (AMD EPYC).", "r²SCAN+rVV10 single point on a slab in our DFT code, with a search for lower electronic states, 2 runs (64 to 77 atoms): 57 to 81 s each on 16 vCPUs (AMD EPYC).", "optB88-vdW single point on a slab in our DFT code, with a search for lower electronic states, 2 runs (64 to 77 atoms): 25 to 35 s each on 16 vCPUs (AMD EPYC).", "RPBE single point on a slab in our DFT code, with a search for lower electronic states, 2 runs (64 to 77 atoms): 15 to 71 s each on 16 vCPUs (AMD EPYC, Intel Xeon).", "searches for saddles and their ends with a learned potential, and not DFT (77 atoms): 5 s on one shared H100.", "rev-vdW-DF2 force constants of an adsorbate by finite differences in our DFT code, 3 runs (77 atoms): 257 to 320 s each on 16 vCPUs (AMD EPYC)."]}